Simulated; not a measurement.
{"formula": "NiP2O7", "space_group": "R-3", "property": "band gap", "method": {"name": "HSE06, without phonons or spin–orbit coupling, but for the values that name the coupling", "program": "dft", "known_error": "In our tests on eight compounds of Cr, Fe, Co or Ni without moments, HSE06's gap was always wider than the measured one, by 0.5 to 2.3 eV, about as much as it lay above plain r²SCAN's."}, "notes": ["If this gap lies between the filled and the empty d levels of Ni, HSE06 may overstate it, since in pyrite it sets such levels over 1 eV farther apart than GW does (Zhang and Jiang, 2021, Front. Chem. 9, 747972).", "HSE06's band edges were sought on its k-mesh, at points where the ground state's bands lie at or near their edges, and where its own levels pointed to a narrower gap. So a place that symmetry doesn't fix is usually taken from those bands, and is only rough.", "Coordinates of k are in the reciprocal axes of the conventional cell."], "caution": "The crystal's structure or ground state is in some doubt; see the notes after the results.", "values": {"band_gap_eV": 2.62, "gap_type": "indirect", "valence_top_at": "near k = (0.25, 0.32, 0.01)", "conduction_bottom_at": "zone-boundary point k = (0, 0.5, 1)", "least_direct_gap_eV": 2.75, "least_direct_gap_at": "near k = (0.33, −0.27, 0.58)", "band_gap_with_spin_orbit_eV": 2.62}, "structure": {"cell": {"a": 4.679, "c": 18.351}, "sites": [["Ni", "3a", 0, 0, 0], ["P", "6c", 0, 0, 0.4143], ["O", "3b", 0, 0, 0.5], ["O", "18f", 0.0024, 0.3693, 0.2733]], "relaxed_in": "r²SCAN+U (U = 2.4 eV on Ni)", "starting_structure": "a calculated one from the Alexandria database"}, "ground_state": {"method": "r²SCAN+U", "program": "dft", "energy_above_hull_meV_per_atom": 189, "band_gap_eV": 1.43, "magnetic_order": "none", "kind_of_order_is_decided_in_this_method": false}, "notes_on_the_results": {"notes": ["Spin–orbit coupling doesn't change the gap in r²SCAN on this structure, and so is taken not to change HSE06's.", "The remaining notes are on the crystal's structure and ground state.", "The crystal's relaxation began in space group P-1 with 20 atoms in the primitive cell, and ended within 0.03 Å of the higher symmetry of space group R-3.", "A rougher run with a net moment of 2 μB held in the primitive cell lay 143 meV per atom lower, so a state with moments probably lies lower."]}, "run_times": {"this_property": ["HSE06 single point with band energies (10 atoms, 196 k-points, bands at 4 k-points): 23 s on 16 vCPUs (AMD EPYC).", "r²SCAN single point, 2 runs: 8 s (10 atoms, 320 k-points) and 15 s (20 atoms, 45 k-points) on 4 vCPUs (AMD EPYC).", "r²SCAN single point (20 atoms, 160 k-points): 10 s on 16 vCPUs (AMD EPYC).", "r²SCAN single point with band energies, 2 runs (10 atoms, 81 k-points): 7 s (bands at 37 k-points) and 12 s (bands at 99 k-points) on 4 vCPUs (AMD EPYC).", "r²SCAN+SOC single point with band energies (10 atoms, 81 k-points, with a search for the band edges over many further k-points): 10 s on 16 vCPUs (AMD EPYC).", "Together these used 14 vCPU-minutes.", "Of these, the runs added for a hybrid functional (methods run: HSE06) used 6.1 vCPU-minutes.", "Of these, the runs added for a study of the band edges with spin–orbit coupling (methods run: r²SCAN, r²SCAN+SOC) used 8.1 vCPU-minutes.", "A calculation may also rest on runs that weren't added for it."]}}